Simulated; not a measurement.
{"material": "amorphous Ni₃₂Fe₃₀Ta₂₀P₁₈", "nominal_atomic_percent": {"Fe": 30.0, "Ni": 32.0, "P": 18.0, "Ta": 20.0}, "how_its_cells_were_made": "The learned potential PET-OMat-S 1.0 cooled 6 melts of about 100 atoms (starting temperature 2000 to 2400 K) at 22 to 26 K/ps, with its pressure corrected to DFT's, to 45% of their starting temperature, and then to 300 K in a few ps. VASP, in r²SCAN at one k-point, with collinear spin from a ferromagnetic start, then relaxed each glass's atoms and volume at 0 K. So fast a quench leaves more disorder than a real glass has, and the composition may really crystallise or unmix.", "cell": "Number 3 of 6. One cell's values scatter about the glass's.", "atoms_in_the_cell": {"Fe": 30, "Ni": 32, "P": 18, "Ta": 20}, "structure": {"method": "A learned potential's quench, relaxed in r²SCAN by VASP.", "cubic_cell_side_angstrom": 10.791, "positions_angstrom": {"Fe": [[5.07, 9.02, 6.68], [8.93, 3.13, 2.24], [10.6, 0.68, 6.54], [8.21, 4.84, 7.4], [2.24, 0.53, 4.23], [6.81, 7.83, 8.13], [6.72, 8.65, 10.42], [6.23, 0.69, 5.63], [1.66, 8.48, 4.11], [4.7, 2.95, 1.19], [2.83, 1.55, 1.86], [0.15, 0.54, 10.55], [2.12, 10.13, 0.36], [9.43, 2.73, 7.56], [5.92, 7.75, 2.55], [1.0, 10.75, 2.24], [9.59, 5.34, 1.26], [2.86, 10.26, 8.8], [3.52, 7.78, 8.47], [2.42, 9.54, 6.28], [0.75, 2.61, 5.66], [6.23, 9.55, 4.17], [6.3, 10.01, 1.61], [8.89, 5.86, 5.33], [2.52, 4.44, 4.82], [6.35, 7.06, 5.52], [5.68, 2.57, 9.66], [4.56, 0.57, 7.53], [3.56, 2.41, 8.61], [1.49, 6.11, 8.74]], "Ni": [[9.47, 0.51, 8.67], [6.19, 4.81, 8.68], [10.56, 1.62, 3.68], [7.54, 4.28, 0.37], [10.57, 9.23, 0.35], [10.43, 8.66, 6.09], [10.21, 9.26, 2.97], [3.49, 7.07, 2.39], [5.36, 6.58, 9.92], [2.15, 3.89, 9.99], [0.77, 2.11, 8.78], [0.61, 9.98, 8.23], [5.21, 5.41, 1.46], [10.04, 6.57, 7.73], [10.23, 6.84, 3.35], [3.74, 5.18, 8.52], [8.43, 10.37, 10.76], [5.86, 3.01, 4.7], [7.5, 1.24, 3.32], [7.56, 9.57, 6.5], [9.23, 2.2, 10.41], [4.25, 8.08, 4.48], [8.16, 6.32, 9.65], [6.53, 3.47, 2.56], [8.94, 10.73, 4.8], [10.42, 6.95, 10.25], [1.6, 8.28, 9.83], [4.68, 4.52, 6.35], [8.22, 8.06, 4.13], [9.48, 0.73, 1.73], [3.0, 6.19, 10.76], [0.64, 6.23, 5.65]], "P": [[1.17, 7.95, 7.5], [4.44, 4.41, 10.37], [6.88, 4.77, 5.41], [0.95, 5.28, 0.41], [8.12, 9.94, 2.88], [10.3, 4.44, 6.36], [2.25, 1.64, 10.47], [1.78, 6.24, 3.72], [2.07, 1.17, 7.2], [8.26, 0.9, 6.74], [5.06, 9.48, 8.98], [1.8, 2.65, 3.55], [4.23, 10.45, 5.02], [7.79, 3.31, 9.19], [0.34, 10.28, 4.69], [8.49, 7.66, 6.51], [5.19, 6.47, 7.49], [6.92, 6.47, 0.67]], "Ta": [[7.08, 1.67, 0.82], [3.53, 9.7, 2.59], [2.72, 4.45, 2.05], [7.75, 5.62, 3.04], [3.65, 2.3, 5.58], [0.45, 2.81, 1.16], [5.03, 1.23, 3.09], [4.76, 5.44, 3.95], [6.97, 0.21, 8.83], [6.38, 2.69, 7.18], [3.07, 6.69, 6.15], [8.71, 7.97, 1.34], [9.24, 8.74, 8.95], [1.87, 4.08, 7.32], [8.61, 2.92, 5.01], [10.69, 4.4, 3.67], [4.05, 8.39, 0.25], [10.17, 4.48, 9.37], [4.54, 0.51, 10.79], [1.15, 7.59, 1.55]]}}, "density": {"method": "The volume that VASP's r²SCAN gave after the learned potential's quench.", "known_error": "Against 31 measured amorphous metals it was 3% high on average, and its root-mean-square error in a change was 9%.", "g_per_cm3": 10.2}}